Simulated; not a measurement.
{"compound": "Hf(C5Me5)2H2", "formula": "C20H32Hf", "g_per_mol": 451.0, "ligands_with_charges_guessed_from_their_bond_lengths": {"C5Me5": "Cc1c(C)c(C)[c-](C)c1C, bound by 5 C in the start", "H": "[H-], bound by 1 H in the start"}, "crystal": "This packing is hypothetical. The start is the measured structure of Zr(C5Me5)2H2 (at 193 K, Bradley M. Kraft et al., 2001, doi:10.1021/ja016087l; COD 4115763), with its Zr replaced by Hf. A real crystal of the compound, if there is one, may pack or join in another way, which would probably make it less volatile. As it's used here, it's in P2_12_12 and is made of molecules, with 8 C20H32Hf in a primitive cell.", "method": "Plane-wave PAW DFT in VASP 6.6.1, at 520 eV, without spin–orbit coupling. rev-vdW-DF2 relaxed the crystal, with its cell and in its starting symmetry unless a mode at Γ proved clearly unstable, and the free molecule. r²SCAN-D4, r²SCAN+rVV10 and, in all but the dearest crystals, PBE0-D4 are single points on those structures. The compound is taken to stay this crystal and to evaporate whole: melting, other crystal forms, the loss of a ligand and decomposition weren't calculated, so a value doesn't show that it can be sublimed. Each molecule is in a cube that keeps it over 9 Å from its images, with a dipole correction. The crystal's k-mesh is 1×1×1 for its energies, in a primitive cell of 15.2×15.6×15.5 Å, and repeats over at least 10.5 Å for its relaxation. PBE0's exact exchange is cut off at 7 Å in both phases. No larger or smaller molecule was tried in the vapour. Its vibrations weren't calculated, so it has no vapour pressure, and the crystal's stability is untested.", "known_errors": ["In a check against measurements, rev-vdW-DF2 met our marks for enthalpies and temperatures, but missed our mark for changes between like compounds. They're mostly halides, carbonyls, cyclopentadienyls and β-diketonates, with no amide or alkoxide. Some vibrations, single points and gases' shapes were redone after its first scores.", "On 69 measured crystals the enthalpy's mean error was 13% in rev-vdW-DF2, 13% in r²SCAN-D4, 19% in r²SCAN+rVV10 and 11% in PBE0-D4, with biases of +8%, +3%, +17% and +3%. Part of that is the measurements', as two of one compound differ by 13% on average, in the 39 that have several. In rev-vdW-DF2 the change between 92 like pairs was off by 14 kJ/mol (81% of its mean size), with the right sign in 40 of the 53 changes of 10 kJ/mol or more.", "On 29, the kelvins at which a measured pressure is reached were off by 8%, 12%, 8% and 12%, in that order of methods, and the pressures by a mean 1.0, 1.6, 1.0 and 1.7 powers of ten. For the 16 metal-organics, hypothetical packings included, log10 of the calculated pressure over the measured one averaged +1.2, +1.9, +0.1 and +2.4, and 9 M(acac)3's entropies of sublimation were 12 to 20% too high, which r²SCAN+rVV10's high enthalpies offset.", "Hypothetical packings were off by 24% in 25 enthalpies and 15% in 6 temperatures, in rev-vdW-DF2. The worst temperature, ZrBr4's, was off by -44%.", "A second DFT program, our DFT code, repeated 44 early crystals' static energies on the same structures. It differed by a mean 1.5% in r²SCAN+rVV10, but was always lower in rev-vdW-DF2: by 4 to 7% for compounds with carbon, and by up to 18% for halides.", "In small crystals, 680 eV (six tested) or finer grids (five) moved the static energies by 0.6% at most. Another 3 Å on the least vacuum and the mesh's least repeat (eleven) moved them by up to 0.3%, or 2% in SbI3. A larger cell for the vibrations moved six crystals' entropies by up to 1.6%, and their lowest optical modes by up to 7%, but in 39 whose first cell had forces of over 0.04 eV/Å it moved the entropy by up to 6%, and in 17 of those a low mode by 10 to 58%. ", "For a random 30 early molecules of over 35 atoms, a longer search of the gas's shapes, from another seed, gained at most 0.6 kJ/mol (0.3% of the static energy). "], "spin": {"net_unpaired_electrons": "0", "about": "No other spin of the crystal's own molecule was calculated."}, "sublimation": [{"change": "Hf(C5Me5)2H2, crystal → Hf(C5Me5)2H2, gas", "static_energy_kJ_per_mol": {"rev-vdW-DF2": 123.6, "r²SCAN-D4": 106.1, "r²SCAN+rVV10": 126.9, "PBE0-D4": 100.6, "range": "26.3 kJ/mol, 23% of their mean size"}, "enthalpy_at_298_K_kJ_per_mol_guessed_as_2RT_less": {"rev-vdW-DF2": 118.7, "r²SCAN-D4": 101.1, "r²SCAN+rVV10": 122.0, "PBE0-D4": 95.7, "range": "26.3 kJ/mol, 24% of their mean size"}}], "parts_of_the_first_static_energy_kJ_per_mol": {"parting_the_rigid_molecules_in_rev-vdW-DF2": 127.5, "their_relaxing_in_the_gas_in_rev-vdW-DF2": -3.9, "the_D4_term_of_r²SCAN-D4": 71.8, "the_D4_term_of_PBE0-D4": 114.6}, "in_rev-vdW-DF2": {"mean_bonds_Å": {"relaxed_crystal": {"Hf–C": 2.496}, "gas": {"Hf–C": 2.493}}, "crystal": {"density_g_per_cm3": 1.626, "short_contacts_between_molecules_Å": {"C···H": 2.61, "C···C": 3.24, "H···H": 2.22}, "space_group": "P2_12_12", "hall_symbol": "P 2 2ab", "cell_Å_and_degrees": [15.238, 15.524, 15.571, 90.0, 90.0, 90.0], "fractional_sites": "Hf 0.2750 0.2343 0.8896; Hf 0.7115 0.2315 0.5971; C 0.1797 0.3033 0.0898; C 0.1749 0.4418 0.9314; C 0.1181 0.1276 0.0203; C 0.1128 0.3443 0.7678; C 0.0777 0.1467 0.8167; C 0.3776 0.3903 0.0309; C 0.4030 0.1889 0.0727; C 0.4014 0.4144 0.8276; C 0.4602 0.0967 0.9016; C 0.4622 0.2356 0.7509; C 0.1640 0.2856 0.9964; C 0.1628 0.3459 0.9267; C 0.1329 0.2049 0.9647; C 0.1316 0.3018 0.8521; C 0.1131 0.2147 0.8756; C 0.3907 0.3197 0.9666; C 0.4056 0.2309 0.9860; C 0.4046 0.3312 0.8764; C 0.4303 0.1881 0.9083; C 0.4303 0.2502 0.8407; C 0.8131 0.0794 0.7370; C 0.9223 0.1282 0.5751; C 0.6146 0.0456 0.6800; C 0.7916 0.1267 0.4098; C 0.6070 0.0679 0.4735; C 0.5868 0.4201 0.6092; C 0.7383 0.4030 0.7474; C 0.6691 0.3733 0.4246; C 0.9100 0.3383 0.6552; C 0.8698 0.3305 0.4521; C 0.7754 0.0922 0.6490; C 0.8247 0.1177 0.5754; C 0.6877 0.0741 0.6223; C 0.7671 0.1154 0.5025; C 0.6827 0.0875 0.5316; C 0.6777 0.3880 0.5916; C 0.7445 0.3772 0.6550; C 0.7145 0.3669 0.5097; C 0.8223 0.3481 0.6126; C 0.8040 0.3428 0.5224; H 0.1195 0.2903 0.1270; H 0.1982 0.3707 0.1012; H 0.2310 0.2623 0.1182; H 0.1125 0.4744 0.9153; H 0.2243 0.4661 0.8858; H 0.1940 0.4636 0.9960; H 0.0621 0.1391 0.0641; H 0.1759 0.1131 0.0604; H 0.1036 0.0701 0.9818; H 0.0515 0.3824 0.7715; H 0.1049 0.2968 0.7159; H 0.1655 0.3889 0.7486; H 0.0060 0.1535 0.8082; H 0.0903 0.0816 0.8421; H 0.1080 0.1504 0.7525; H 0.4414 0.4205 0.0463; H 0.3501 0.3661 0.0914; H 0.3341 0.4415 0.0073; H 0.4696 0.1687 0.0923; H 0.3610 0.1309 0.0728; H 0.3783 0.2330 0.1224; H 0.4677 0.4331 0.8056; H 0.3763 0.4676 0.8674; H 0.3599 0.4097 0.7697; H 0.5320 0.0921 0.9104; H 0.4444 0.0685 0.8386; H 0.4291 0.0562 0.9509; H 0.5345 0.2418 0.7471; H 0.4335 0.2822 0.7058; H 0.4456 0.1706 0.7276; H 0.2719 0.1153 0.9062; H 0.2717 0.2395 0.7700; H 0.8605 0.0255 0.7371; H 0.7617 0.0639 0.7840; H 0.8483 0.1370 0.7600; H 0.9543 0.0646 0.5678; H 0.9466 0.1559 0.6357; H 0.9458 0.1692 0.5223; H 0.5502 0.0597 0.6514; H 0.6175 0.0786 0.7426; H 0.6180 0.9755 0.6924; H 0.7811 0.0656 0.3749; H 0.8612 0.1444 0.4027; H 0.7526 0.1763 0.3765; H 0.6150 0.0032 0.4447; H 0.6025 0.1146 0.4205; H 0.5440 0.0693 0.5080; H 0.5865 0.4904 0.6202; H 0.5583 0.3897 0.6668; H 0.5427 0.4066 0.5551; H 0.7580 0.4712 0.7554; H 0.7816 0.3639 0.7883; H 0.6709 0.3963 0.7722; H 0.6687 0.4408 0.4019; H 0.6008 0.3509 0.4285; H 0.7028 0.3349 0.3750; H 0.9362 0.4020 0.6740; H 0.9586 0.3085 0.6123; H 0.9065 0.2993 0.7144; H 0.8964 0.3939 0.4327; H 0.8405 0.3018 0.3942; H 0.9264 0.2909 0.4711; H 0.5965 0.2342 0.5558; H 0.6930 0.2306 0.7147"}, "gas": {"Hf(C5Me5)2H2": {"search": "The learned potential OrbMol-v2 relaxed 32 shaken starts, with any groups turned, and no other isomer tried. DFT relaxed the shape that it has in the crystal's start, and the potential's lowest. They ended within 0.3 kJ/mol. One ring was then turned halfway to its next atom and it was relaxed again, which gained under 0.3 kJ/mol, if anything.", "ligand_atoms_at_bonding_distance": "Hf has 10 C and 2 H", "dipole_D": 2.24, "structure_Å": "Hf 0.357 -0.134 0.092; C 2.813 1.876 1.521; C 2.389 2.267 -1.605; C -0.081 1.940 2.914; C -0.703 2.403 -2.191; C -2.239 2.340 0.638; C 1.329 -3.431 -0.458; C -0.523 -2.968 2.084; C -0.021 -1.902 -2.940; C -2.889 -1.054 1.268; C -2.656 -0.502 -1.895; C 1.489 1.957 0.825; C 1.308 2.068 -0.587; C 0.201 1.962 1.443; C -0.097 2.120 -0.848; C -0.782 2.068 0.412; C 0.112 -2.558 -0.414; C -0.676 -2.305 0.749; C -0.475 -1.859 -1.513; C -1.743 -1.430 0.375; C -1.626 -1.164 -1.030; H 3.277 2.874 1.608; H 3.518 1.233 0.970; H 2.710 1.461 2.533; H 2.582 3.346 -1.755; H 2.115 1.839 -2.580; H 3.331 1.797 -1.292; H 0.722 1.436 3.470; H -1.020 1.414 3.144; H -0.178 2.967 3.312; H -0.271 1.771 -2.985; H -0.522 3.452 -2.485; H -1.790 2.247 -2.191; H -2.619 1.843 1.543; H -2.863 2.022 -0.209; H -2.406 3.424 0.772; H 1.049 -4.499 -0.497; H 1.957 -3.289 0.435; H 1.949 -3.211 -1.337; H -0.852 -2.314 2.904; H 0.521 -3.243 2.281; H -1.131 -3.891 2.128; H -0.554 -2.692 -3.500; H 1.056 -2.104 -3.013; H -0.213 -0.951 -3.461; H -3.548 -1.924 1.440; H -3.507 -0.258 0.832; H -2.550 -0.712 2.260; H -3.383 -1.251 -2.258; H -2.211 -0.030 -2.783; H -3.228 0.265 -1.355; H 1.811 -0.444 -1.016; H 1.034 -0.624 1.746"}}}, "run_times": ["r²SCAN single point on a molecule, to choose its spin, in VASP (53 atoms): 77 s on 16 vCPUs (AMD EPYC).", "rev-vdW-DF2 relaxation of a crystal and its cell in VASP (424 atoms): 6,187 s on 32 vCPUs (Intel Xeon).", "single points on a crystal, up to r²SCAN+rVV10, in VASP (424 atoms): 1,542 s on 32 vCPUs (AMD EPYC).", "single points on a crystal, up to PBE0, in VASP (424 atoms): 2,850 s on 32 vCPUs (AMD EPYC).", "rev-vdW-DF2 single point on a molecule in its crystal's shape, in VASP, 2 runs (53 atoms): 101 to 133 s each on 16 vCPUs (AMD EPYC).", "a search of a molecule's shapes, with the learned potential OrbMol-v2 (53 atoms): 173 s on 8 vCPUs (Intel Xeon).", "rev-vdW-DF2 relaxation of a molecule in VASP, 3 runs (53 atoms): 961 to 2,911 s each on 16 vCPUs (AMD EPYC, Intel Xeon).", "single points on a molecule, up to r²SCAN+rVV10, in VASP (53 atoms): 298 s on 16 vCPUs (AMD EPYC).", "single points on a molecule, up to PBE0, in VASP (53 atoms): 785 s on 16 vCPUs (AMD EPYC)."]}